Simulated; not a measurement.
{"formula": "GaN", "space_group": "P6_3mc", "property": "point defect", "of": {"defect": "Br on N's site"}, "method": {"name": "r²SCAN supercell at one k-point, searched from several starting structures in PBEsol, corrected for its size, and set against HSE06's band edges, with the energies of the states that are stable or nearly so from a larger supercell of 140 atoms", "program": "VASP 6.6.1, with our DFT code for the band edges and the permittivity, and pydefect 0.10.1 for the correction", "known_error": "This sort of defect wasn't checked systematically, but donors' levels deeper than 0.1 eV were 0.4 eV from measured ones on average, and anion vacancies' 0.6 eV; formation energies were 0.5 eV off for Schottky and Frenkel pairs, nearly all in halides, and a like calculation of neutral oxygen vacancies was 0.8 eV off; those tests had no larger supercell."}, "notes": ["Charges from +2 to 0 were calculated, in a supercell of 72 atoms whose images lie 9.5 Å apart. There, at one mean-value k-point, away from Γ, VASP relaxed ten defect structures with PBEsol, and then, with r²SCAN, the best at each charge that the defect held. A relaxation stops, often at its first step in the second functional, once it is predicted to gain under 4 meV more in the first or 8 meV in the second, and that gain is counted. One that runs out of steps may have up to 50 meV left. The size correction (after Kumagai and Oba) uses a static permittivity of 9.6 to 10.6 by axis.", "The remaining notes are on the crystal's structure and ground state.", "The gap in r²SCAN is typically 20 to 30% too narrow, by our tests."], "caution": "Some of these results are doubtful; see the notes after them.", "structure": {"cell": {"a": 3.183, "c": 5.183}, "sites": [["Ga", "2b", "1/3", "2/3", 0], ["N", "2b", "1/3", "2/3", 0.3768]], "relaxed_in": "r²SCAN", "starting_structure": "a calculated one from the Materials Project"}, "values": {"host_band_gap_eV": 3.2, "stable_charges": [2, 1, 0], "further_charges_may_be_stable": true, "transition_levels": [{"charges": "+2/+1", "above_valence_band_eV": 3.09, "below_conduction_band_eV": 0.11, "kind": "shallow donor"}, {"charges": "+1/0", "above_valence_band_eV": 3.17, "below_conduction_band_eV": 0.03, "kind": "shallow donor"}], "formation_energy_with_fermi_level_at_valence_band_top_eV": {"+2": -0.21, "+1": 2.88, "0": 6.05}, "formation_energy_with_fermi_level_in_mid_gap_eV": 2.99, "growth_for_these_energies": {"favours_the_defect": "most", "chemical_potentials_from_elements_at_0_K_eV": {"Br": -1.31, "N": -1.31}, "in_equilibrium_with": ["elemental Ga", "solid GaBr₂ from Alexandria"]}}, "ground_state": {"method": "r²SCAN", "program": "our DFT code", "energy_above_hull_meV_per_atom": 0, "magnetic_order": "none"}, "notes_on_the_results": {"notes": ["Aligned by the mean electrostatic potential, HSE06's valence-band top lies 0.56 eV below r²SCAN's, and its conduction-band bottom 0.30 eV above r²SCAN's, whose gap is 2.34 eV with the supercell's settings. Unless it is said below, a deep level stays put while those edges move, so its depth changes by that edge's shift.", "With r²SCAN, VASP also relaxed the states that are stable or nearly so in a larger supercell, of 140 atoms whose images lie 12.2 Å apart, and corrected them likewise. That changed their energies by −0.31 eV at +2. The results include those changes, while the structures and any other state's energy are the first cell's. Counting from the valence-band top, the first cell alone gave (+2/+1) shallow, about 0.11 eV from the conduction-band bottom by a hydrogen-like model; (+1/0) shallow, about 0.027 eV from the conduction-band bottom by a hydrogen-like model. A still larger cell might move the formation energy by up to as much again, either way.", "The level (+2/+1) is shallow: no deeper state of its electron was found by a search that began in PBEsol, and a hydrogen-like model with a calculated band mass of 0.19 free-electron masses binds it by roughly 0.11 eV. The level (+1/0) is shallow: no deeper state of its electron was found by a search that began in PBEsol, and a hydrogen-like model with a calculated band mass of 0.19 free-electron masses binds it by roughly 0.027 eV.", "At a charge of +2, it has 4 Ga at 2.39 to 2.47 Å, where N had 4 Ga at 1.95 Å.", "No run was made at a negative charge, since the search stops where PBEsol shows no level of the defect's own for more electrons, so such a state isn't ruled out.", "Br₂ and N₂ are taken as no richer than at 1000 K and 1 bar, and all else is at 0 K. With the Fermi level less than 0.11 eV above the valence-band top its energy is below zero, so it would form until it had pushed the Fermi level back. The supercell's shape and volume were held, and the strain around this Br reaches its images, so the formation energies may be too high or too low.", "Only the nearest neighbours are listed, so longer bonds may be left out. HSE06 often makes so wide a gap too narrow, by a few tenths of an eV or, in the widest, by over 2 eV, so levels may lie further from one edge or both than is given, and one just inside the true gap may be missed. The edges' error also passes into the formation energies of charged states, and of those with a shallow or localised carrier.", "The functionals r²SCAN, HSE06 and DD-RSH-CAM agree that this defect can turn positive (a donor level), and that it is stable at a charge of +2, +1 and 0. A level counts here however deep it is, and needn't dope the crystal. Further charges may be stable in each. Of the levels that can be compared, (+2/+1) differs most: r²SCAN, HSE06 and DD-RSH-CAM make it shallow by the same hydrogen-like model, and differ by under 1% of the gap. These results aren't independent: each hybrid starts from r²SCAN's structures and spins and tries no other charge, and r²SCAN takes HSE06's band edges."]}, "run_times": {"this_property": ["Our DFT code, r²SCAN single point (4 atoms, 245 k-points): 5 s on 4 vCPUs (AMD EPYC).", "Our DFT code, HSE06 single point (4 atoms, 245 k-points): 9 s on 16 vCPUs (AMD EPYC).", "Our DFT code, r²SCAN single point with band energies (4 atoms, 486 k-points, bands at 4 k-points): 3 s on 4 vCPUs (AMD EPYC).", "Our DFT code, r²SCAN DFPT Γ-point phonons, permittivity and Born charges with their ground state (4 atoms, 486 k-points, further k-points of its own for the field's response): 17 s on 4 vCPUs (AMD EPYC).", "pydefect, finite-size charge corrections, 10 runs: 2 to 4 s each on 4 vCPUs, summing to 29 s.", "Its runs, timed or not, include those on the perfect crystal, and any on an element, but not those behind its hull of competing phases."]}}